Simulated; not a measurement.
{"formula": "K2SrCdBiSb", "space_group": "Pmc2_1", "property": "refractive index and optical absorption", "method": {"name": "r²SCAN+rVV10 by independent particles, moved to HSE06's gap, without excitons, local fields, phonons or spin–orbit coupling", "program": "dft", "known_error": "In our test on PbTe, whose gap spin–orbit coupling nearly closes, this method falsely made it a solar cell of 28% efficiency."}, "notes": ["If p, d or f levels of Bi and Sb form a band edge, spin–orbit coupling mixes them, which can shrink the spread between polarisations.", "The onsets share the error of HSE06's gap. In our tests on 56 compounds of Tl, Pb or Bi, HSE06 without spin–orbit coupling missed the measured gap by 0.5 eV on average, and was usually too wide.", "The remaining notes are on the crystal's structure and ground state.", "The ground state's two gaps alone don't show whether spin–orbit coupling has inverted the bands.", "Without spin–orbit coupling, the gap in r²SCAN+rVV10 of a compound of Pb, Bi or Po can be far wider than the real one, as it is in PbTe and Bi₂Te₃.", "With spin–orbit coupling a gap in r²SCAN+rVV10 is usually too narrow, unless the bands are inverted, so it needn't be nearer the real one than the gap without."], "caution": "Some of these results are doubtful; see the notes after them.", "structure": {"cell": {"a": 4.99, "b": 9.947, "c": 8.213}, "sites": [["K", "2a", 0, 0.1663, 0], ["K", "2b", 0.5, 0.0769, 0.3084], ["Sr", "2a", 0, 0.4554, 0.3415], ["Cd", "2b", 0.5, 0.327, 0.6892], ["Bi", "2a", 0, 0.1812, 0.5865], ["Sb", "2b", 0.5, 0.3918, 0.0564]], "relaxed_in": "r²SCAN+rVV10", "starting_structure": "a calculated one from the Open Quantum Materials Database"}, "values": {"refractive_index_at_long_wavelengths": 3.25, "electronic_permittivity": 10.6, "refractive_index_at_589_nm": 3.85, "refractive_index_at_589_nm_by_polarisation": {"along a": 4.04, "along b": 3.71, "along c": 3.8}, "birefringence_at_long_wavelengths": 0.271, "birefringence_at_589_nm": 0.338, "abbe_number": null, "onset_of_direct_absorption_at_1_per_μm_eV": 0.63, "onset_above_band_gap_eV": 0.12, "onset_of_direct_absorption_at_10_per_μm_eV": 1.77, "direct_absorption_at_589_nm_per_μm": 16, "efficiency_of_an_ideal_solar_cell_0.5_μm_thick_by_direct_absorption_percent": 14.0}, "ground_state": {"method": "r²SCAN+rVV10", "program": "dft", "energy_above_hull_meV_per_atom": 0, "magnetic_order": "none"}, "notes_on_the_results": {"notes": ["Spin–orbit coupling takes much of HSE06's gap, so this spectrum, which lacks it, may be far from the real one.", "Every transition is moved up by 0.13 eV, which makes the least direct gap 0.51 eV, as in HSE06. That is also its band gap.", "The transition across r²SCAN+rVV10's least direct gap, at Γ, is allowed: its Kane energy 2|p|²/m is 1.80 eV, as a mean over polarisations (0.00 along a, 0.00 along b and 5.4 along c). Another strong transition lies only 0.05 eV higher, and isn't counted.", "Some polarisation reaches 1 per μm at 0.56 eV, and at 0.86 eV all of them do, a spread of 0.30 eV. By axis, it is first reached at 0.60 eV along a, 0.86 eV along b and 0.56 eV along c.", "Up to 8 eV, the mean ε₂, smoothed by 0.1 eV, has a peak of 15 at 3.5 eV.", "Light of 589 nm lies above the direct gap, so the index there is the real part of a complex one, which we haven't tested and which can change fast with the wavelength. The mean index doesn't rise from 656 nm to 486, where it is 3.69 and 3.64, so it has no Abbe number.", "Sunlight (AM1.5G) offers 66.4 mA/cm² above the band gap of 0.51 eV, of which a film 500 nm thick on a mirror, with no reflection at its front, absorbs 60.8. With only the radiative loss of a perfect absorber with that gap, a film's efficiency would be 14.0%.", "Spin–orbit coupling, which is left out, narrows the least direct gap by 0.35 eV, and may move the onsets by as much. A solar cell's efficiency could be far from this one.", "Spin–orbit coupling may invert these bands, which would make this spectrum's edge false."]}, "run_times": {"this_property": ["HSE06 single point with band energies (12 atoms, 54 k-points, bands at 3 k-points): 28 s on 32 vCPUs (Intel Xeon).", "r²SCAN+rVV10 single point with independent-particle optics (12 atoms, 90 k-points, 45-point k-mesh for the optics, 158 bands, k·p interpolation between the k-points): 2.3 min on 4 vCPUs (Intel Xeon).", "r²SCAN+rVV10 single point with independent-particle optics (12 atoms, 90 k-points, 1 k-point for the optics, 27 empty bands): 97 s on 4 vCPUs (Intel Xeon).", "Together these used 30 vCPU-minutes."]}}